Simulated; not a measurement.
{"formula": "Pb4Cu(SO4)2(OH)6", "space_group": "P-1", "property": "Bader charges", "method": {"name": "r²SCAN+U (U = 3 eV on Cu), with Bader's analysis of the density", "program": "our DFT code", "known_error": "In our tests on over 100 crystals, our DFT code's and VASP's mean charges of an element differed by 0.01 e in the median, and by about 0.3 e at most, in perchlorates, where our DFT code's match a calculation with all the electrons."}, "notes": ["Sites are numbered by element in the order of the structure's list, and are given only where an element's atoms differ by 0.05 e or more.", "A Bader charge is not an oxidation state: in a salt it's usually smaller, and in an alloy it also counts how the atoms share the space.", "Our own script averages the atoms' charges, and gives any maximum of the density on a bond between two like atoms of a non-metal or metalloid to those atoms.", "The values leave out spin–orbit coupling.", "The remaining notes are on the crystal's structure and ground state.", "In our tests on ten oxides and oxychlorides of divalent Cu, the gap in r²SCAN with a U missed measured ones by 0.4 eV on average, and was from 1.0 too narrow to 0.4 too wide.", "r²SCAN+U can choose the wrong magnetic order, or give one to a crystal that really has none.", "Where Cu is beyond divalent, the gap and the moments can be false: r²SCAN with a U gave both to LaCuO₃, whose films are paramagnetic metals (Wang et al., arXiv:2504.07369, 2025)."], "caution": "The crystal's structure or ground state is in some doubt; see the notes after the results.", "values": {"mean_charges_e": {"Pb": 1.48, "Cu": 1.27, "H": 0.6, "S": 4.04, "O": -1.35}, "charges_of_unlike_sites_e": {"O1": -1.43, "O2": -1.44, "O3": -1.43, "O4": -1.44, "O5": -1.24, "O6": -1.23, "O7": -1.24}, "mean_basin_volumes_Å3": {"Pb": 22.8, "Cu": 9.8, "H": 2.1, "S": 3.5, "O": 15.0}}, "structure": {"cell": {"a": 5.819, "b": 7.979, "c": 7.982, "alpha": 111.92, "beta": 97.65, "gamma": 100.12}, "sites": [["Pb", "2i", 0.3693, 0.2552, 0.4883], ["Pb", "2i", 0.4424, 0.7291, 0.9537], ["Cu", "1a", 0, 0, 0], ["H", "2i", 0.1576, 0.3446, 0.1946], ["H", "2i", 0.1809, 0.59, 0.5494], ["H", "2i", 0.2184, 0.9199, 0.7499], ["S", "2i", 0.06, 0.7374, 0.2767], ["O", "2i", 0.0846, 0.8097, 0.482], ["O", "2i", 0.1706, 0.5777, 0.2158], ["O", "2i", 0.1871, 0.8856, 0.2275], ["O", "2i", 0.1977, 0.3178, 0.811], ["O", "2i", 0.2103, 0.2325, 0.1861], ["O", "2i", 0.2759, 0.957, 0.8815], ["O", "2i", 0.3221, 0.5638, 0.6031]], "relaxed_in": "r²SCAN+U (U = 3 eV on Cu)", "starting_structure": "a measured one from the Crystallography Open Database"}, "ground_state": {"method": "r²SCAN+U", "program": "our DFT code", "energy_above_hull_meV_per_atom": 0, "magnetic_order": "ferromagnetic", "kind_of_order_is_decided_in_this_method": false}, "notes_on_the_results": {"notes": ["The remaining notes are on the crystal's structure and ground state.", "The magnetic order is undecided, since the lowest states are too close to rank with confidence."]}, "run_times": {"this_property": ["Our DFT code, r²SCAN+U single point with Bader charges (27 atoms, 140 k-points, spin-polarised): 77 s on 16 vCPUs (AMD EPYC)."]}}